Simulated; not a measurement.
{"formula": "FeCl2F", "space_group": "Pnna", "property": "relaxed structure and formation energy", "method": {"name": "r²SCAN+U (U = 2.5 eV on Fe)", "program": "dft", "known_error": "On oxides and halides with a U in our tests, it missed measured formation enthalpies by 0.03 eV per atom and volumes by 1% on average. Its competing phases and elements may have used any of our builds. Put on one zero, their energies agreed within 0.13 meV per atom in nine of ten, but about one magnetic run in fifty ended in another state."}, "notes": ["A learned potential took the relaxation's first steps, and DFT finished it. No distortion of lower symmetry was looked for, except any that an order of spins or orbitals brings, so the crystal may be unstable against one.", "The hull is built from a list of measured and predicted phases of these elements, in the same method. Most of those were relaxed by a learned potential and then loosely by DFT, which in a few left the potential's cell as it was.", "The energies of the metals with a U, and of O₂, F₂ and Cl₂, each have a shift that is fitted to measured formation enthalpies.", "In our tests on fluorides of Cr and Co, the method favoured the metal's higher valence by about 0.2 eV per metal atom, which bears on the energy above the hull.", "The formation energy is relative to Fe's fitted energy, Cl₂'s fitted energy and F₂'s fitted energy.", "Our list of phases has no other structure of this formula, so none was compared.", "In our tests on five chlorides and bromides, the gap in r²SCAN with a U was up to 1.5 eV too narrow. We have tested no fluoride, whose gap may be several eV too narrow.", "r²SCAN+U can choose the wrong magnetic order, or give one to a crystal that really has none."], "structure": {"cell": {"a": 6.148, "b": 5.386, "c": 9.432}, "sites": [["Fe", "4c", 0.25, 0, 0.1049], ["Cl", "8e", 0.0765, 0.2373, 0.922], ["F", "4d", 0.1721, 0.25, 0.25]], "relaxed_in": "r²SCAN+U (U = 2.5 eV on Fe)", "before_relaxation": {"source": "a calculated one from the Open Quantum Materials Database", "space_group": "Pnna", "cell": {"a": 6.115, "b": 5.364, "c": 9.422}, "sites": [["Fe", "4c", 0.25, 0, 0.1026], ["Cl", "8e", 0.0774, 0.2397, 0.9221], ["F", "4d", 0.1671, 0.25, 0.25]]}}, "values": {"formation_energy_eV_per_atom": -1.503, "energy_above_hull_meV_per_atom": 74, "band_gap_eV": 1.96, "gap_is_direct": true, "least_direct_gap_eV": 1.96, "density_g_per_cm3": 3.1, "volume_Å3_per_atom": 19.52, "magnetic_order": "antiferromagnetic", "kind_of_order_is_decided_in_this_method": true, "net_moment_μB_per_formula_unit": 0.0, "dimensions_of_bonding": 3, "is_polar": false, "nearest_neighbours_Å": {"Fe–F": 1.98, "Fe–Cl": 2.39}, "neighbours": {"Fe": "2 F at 1.98 Å (92° apart) and 4 Cl (2 at 2.39 and 2 at 2.40 Å) [FeF₂Cl₄ octahedron, angles 81 to 104°]", "Cl": "2 Fe at 2.39 and 2.40 Å (99° apart)", "F": "2 Fe at 1.98 Å (152° apart)"}, "shortest_distances_of_other_pairs_Å": {"Fe–Fe": 3.66}, "lowest_mixture_of_other_formulas": [{"formula": "FeCl3", "space_group": "R-3", "share_of_atoms": 0.667, "formation_energy_eV_per_atom": -1.047, "structure_is_from": "the Materials Project"}, {"formula": "FeF3", "space_group": "R-3c", "share_of_atoms": 0.333, "formation_energy_eV_per_atom": -2.638, "structure_is_from": "the Materials Project"}], "energy_above_that_mixture_meV_per_atom": 74}, "notes_on_the_results": {"notes": ["Through its 4 Cl and 2 F, Fe shares edges with 2 Fe, and corners with 2 Fe (Fe–F–Fe 152°).", "The relaxed crystal is itself among the listed phases, one from OQMD.", "Occupations of the d shells' natural orbitals, out of 1 for each spin, with U = 2.5 eV on Fe: Fe, majority 1.00 × 3, 0.99 × 2 and minority 0.33, 0.25, 0.08 × 3.", "The band gap is direct, at the zone-boundary point k = (0, 0.5, 0). The conduction bands are as low at a point near k = (0.13, 0.39, 0.11), to within 0.01 eV. Here k is in the reciprocal axes of the conventional cell."]}, "run_times": {"relaxation_and_ground_state": ["The learned potential PET-OMat, first guess at the structure, which DFT may not use (16 atoms): 6 s on 4 vCPUs (AMD EPYC).", "r²SCAN+U single point, 11 runs: from 19 s (16 atoms, 36 k-points, light settings) to 64 s (32 atoms, 16 k-points, spin-polarised, light settings) on 4 vCPUs (Intel Xeon), summing to 6.5 min.", "r²SCAN+U single point, 9 runs (spin-polarised): from 6 s (32 atoms, 16 k-points, light settings) to 27 s (16 atoms, 120 k-points) on 16 vCPUs, summing to 2.2 min.", "r²SCAN+U relaxation, 2 runs (16 atoms, 36 k-points, spin-polarised, 5 steps): 14 to 23 s each on 16 vCPUs (Intel Xeon).", "r²SCAN+U single point with band energies, 2 runs (16 atoms, 120 k-points, spin-polarised): 34 s (bands at 101 k-points) and 37 s (bands at 55 k-points) on 16 vCPUs (Intel Xeon).", "Together these used 90 vCPU-minutes."]}}